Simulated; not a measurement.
{"formula": "MgZr3PdPt2Al2", "space_group": "Amm2", "property": "surface energy and work function", "of": {"face": "(0 1 1)", "terminations": ["Mg, with Pt at 0.53 Å beneath it as cut", "ZrAl, with Pd at 0.10 Å beneath it as cut"]}, "method": {"name": "r²SCAN on a slab", "program": "dft", "known_error": "In our r²SCAN tests, work functions were 0.2 eV too low on average and up to 0.7 (37 faces of 16 crystals), and five elements' mean surface energies within 21% of measurement; compounds' are untested."}, "notes": ["The surface stress is rough: in our test on one face of a metal, it went from 0.8 to 1.9 N/m with the mesh and the thickness.", "The cut breaks 7.7 Mg–Al (3.17 Å), 7.7 Mg–Pd (2.63 Å), 7.7 Mg–Zr (3.16 Å), 7.7 Zr–Al (3.15 Å), 7.7 Zr–Pt (2.84 Å), 3.8 Pt–Al (2.71 Å) and 3.8 Zr–Pd (3.03 Å) bonds per nm², for the two new faces together.", "The slab's two sides differ, so its energy and stress are their means, and any pair of numbers is in the order of the terminations.", "The slab is bare and stoichiometric. A learned potential (PET-OMat) chose its cut and starting positions, from which r²SCAN relaxed it, with its middle held. A reconstruction may have been missed, and no other thickness was tried.", "The values leave out spin–orbit coupling."], "structure": {"cell": {"a": 3.593, "b": 12.532, "c": 7.24}, "sites": [["Mg", "2a", 0, 0, 0], ["Zr", "2b", 0.5, 0, 0.3425], ["Zr", "4e", 0.5, 0.2057, 0.9554], ["Pd", "2b", 0.5, 0, 0.7342], ["Pt", "4d", 0, 0.1687, 0.2532], ["Al", "4d", 0, 0.1287, 0.6229]], "relaxed_in": "r²SCAN", "starting_structure": "a calculated one from the Open Quantum Materials Database", "slab": {"atoms": 18, "thickness_A": 12.5, "surface_cell": {"a": 3.59, "b": 7.24, "gamma": 90.0}}}, "values": {"mean_surface_energy_J_per_m2": 1.77, "work_function_eV": [4.0, 4.3], "mean_tensile_surface_stress_averaged_over_directions_N_per_m": 1.9, "outer_atoms_move_out_from_slab_middle_A": [{"Mg": 0.21}, {"Zr": -0.18, "Al": 0.01}]}, "ground_state": {"method": "r²SCAN", "program": "dft", "energy_above_hull_meV_per_atom": 9, "magnetic_order": "none"}, "notes_on_the_results": {"notes": ["Another cut of this face gives 1.81 J/m², as the mean of its two sides."]}, "run_times": {"this_property": ["The learned potential PET-OMat, first guess at the structure, which DFT may not use (9 atoms): 10 s on 4 vCPUs (AMD EPYC).", "The learned potential PET-OMat, screening and relaxations of candidate slabs, 3 runs (at most 112 atoms): from 36 s (1 face) to 3.6 min (12 faces) on 16 vCPUs (AMD EPYC), summing to 4.9 min.", "r²SCAN relaxation in a fixed cell, 5 runs (cell with vacuum): from 25 s (18 atoms, 55 k-points, 6 steps) to 94 s (45 atoms, 25 k-points, 6 steps) on 16 vCPUs, summing to 4.0 min.", "r²SCAN single point, 9 runs: from 21 s (18 atoms, 128 k-points, cell with vacuum) to 4.3 min (45 atoms, 49 k-points, cell with vacuum) on 16 vCPUs, summing to 8.5 min.", "Together these used 4.6 vCPU-hours.", "These runs were for 5 cuts of its faces together."]}}